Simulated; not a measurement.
{"material": "amorphous SiO₂/largely crystalline HfO₂ with an oxide layer of 50% B and 50% Ca, at 10.9×10¹⁴ cations/cm²", "family": "thinner and thicker dipole layers between amorphous silica and largely crystalline hafnia", "design": {"dopant": "B", "codopant": "Ca", "share": 50, "cations": 12}, "added_cations_1e14_per_cm2": {"B": 5.44, "Ca": 5.44}, "method": "Learned potentials made this structure. NEP89 quenched the two films, and PET-MAD relaxed them, and then, with every mass set to 25 u, melted the middle of the stack at 5000 K, held it at 3200 K for 4.5 ps, cooled it to 1400 K in 9 ps and then to 100 K, and relaxed it. r²SCAN at 500 eV (PAW, Γ point, dipole correction) then relaxed it for up to 12 steps, towards 0.12 eV/Å. Atoms tagged 0 stayed where the potentials put them, and those tagged 2 moved as one body. The undoped stacks' and crystalline oxides' values were calculated beforehand in the DFT code, with the same PAW files. A threshold shift is the vacuum step of a blank, which is the same stack with a layer of HfO₂, less this stack's. The blank's layer has as many cations as this one. What HSE06 adds to the blank is taken from a blank with eight. No cell was tested for whether bonds still join the silica to the hafnia.", "check_against_measurements": "At this dose the method failed its check. With La, Al and Y, mean shifts from the blank were 0.37 V off, where predicting no shift gives 0.29, though the three came out in the measured order. From the stack with no layer, which wasn't the check's zero, they were 0.20 V off. The measured values were interpolated or scaled from other doses, and the other elements and quantities are unchecked at this one. No measured shift was compared for B. No measured shift was compared for Ca.", "limits": "There is no silicon channel, gate metal or fixed charge, and the layer was put at the interface by hand. The potentials have no explicit long-range electrostatics. PET-MAD's energies favour large dipoles more than r²SCAN's do, so it probably exaggerates differences between layers. The slab's free faces can set its gap. The melt's height is fixed by an assumed volume for each oxide, which the added thickness mostly repeats.", "note": "This is one small glass. Its step scatters from glass to glass by 0.6 to 1.2 V, depending on the layer, so only the mean of many is a prediction. A state's shares are as the DFT code divides it among the atoms, and another division would give other shares.", "zero_of_the_shifts": "The blank only adds HfO₂ to HfO₂, which should shift nothing, yet its vacuum step lies 0.41 ± 0.05 V from that of the stack with no layer, for an unknown cause. So the zero of these shifts is unsure by about that much, and those from the blank were mostly more negative than the measured ones.", "threshold_shift_of_all_cells_V": {"mean": -0.853, "standard_error": 0.074, "cells": 128, "mean_from_the_stack_with_no_layer": -0.443}, "r2SCAN": {"vacuum_step_hafnia_less_silica_eV": -0.501, "slab_gap_eV": 4.23, "highest_filled_state_shares": {"O": 0.96, "Si": 0.0, "Hf": 0.03, "B": 0.0, "Ca": 0.01}, "lowest_empty_state_shares": {"O": 0.49, "Si": 0.0, "Hf": 0.5, "B": 0.0, "Ca": 0.01}, "threshold_shift_V": 0.408, "largest_force_left_eV_per_angstrom": 0.534, "dopants": {"B": {"effective_coordination_number": 2.94, "oxygen_bond_angstrom": 1.373, "share_of_its_oxygens_on_Si": 0.25, "share_of_its_oxygens_on_Hf": 0.56}, "Ca": {"effective_coordination_number": 5.65, "oxygen_bond_angstrom": 2.394, "share_of_its_oxygens_on_Si": 0.23, "share_of_its_oxygens_on_Hf": 0.73}}, "Si_O_Si_bridges": 45, "oxygens_on_one_Si": 6, "O_O_bonds": 0}, "HSE06_on_that_structure": {"vacuum_step_hafnia_less_silica_eV": -0.609, "slab_gap_eV": 5.19}, "structure_from_the_learned_potentials": {"cell_angstrom": [10.5, 10.5, 30.0], "elements": "O O O O Si O O Si O O O Si O O Si O O Si O O O O O O O O O O Si O Si O Si O O Si O Si O O O O Si O Si O O Si O O Si Si Si O O Si O O O O O Si Si O Si Si O Si Si Si O O O O O O O O O O O Hf Hf O Hf Hf O O O O O O O O O O O O O Hf O Hf O Hf O O O Hf O O O O Hf O O O O O Hf O Hf O Hf Hf Hf Hf Hf Hf Hf Hf O O O Hf Hf O O Hf O O O Hf O Hf O B B Ca Ca Ca O Ca O O O O O O O B O B O Ca B O Ca O B O O", "tags": "101111010100111100110011010010011000100010010101010101110000000101001001112111112221212111222121222222121211122211112212112111112122122222221112111111111111111111111111111", "positions_angstrom": [[1.217, 2.002, 9.964], [8.316, 8.392, 5.599], [4.527, 3.709, 12.086], [2.507, 0.969, 16.1], [1.549, 2.637, 11.385], [8.722, 4.394, 12.466], [6.318, 6.711, 5.42], [4.313, 2.139, 11.751], [1.421, 1.264, 5.674], [4.084, 9.912, 10.388], [6.534, 1.057, 6.099], [5.37, 5.598, 6.112], [6.642, 5.642, 12.101], [4.068, 5.231, 9.944], [8.586, 9.012, 11.689], [0.106, 2.742, 12.182], [9.181, 1.003, 5.74], [1.27, 0.757, 8.971], [6.537, 0.441, 10.281], [7.926, 2.206, 11.644], [0.269, 9.429, 5.875], [5.67, 9.144, 5.907], [7.751, 7.83, 12.404], [3.483, 7.563, 9.25], [2.613, 5.385, 7.715], [3.442, 5.914, 12.665], [7.86, 4.992, 8.276], [8.038, 2.604, 7.457], [3.513, 4.896, 11.451], [3.978, 0.631, 5.875], [2.709, 4.539, 6.331], [9.294, 6.017, 10.348], [3.84, 8.344, 10.637], [3.137, 3.019, 6.628], [5.168, 0.045, 8.172], [8.206, 8.943, 8.499], [1.188, 9.901, 9.85], [0.126, 0.5, 6.258], [1.202, 4.577, 5.738], [2.591, 0.856, 8.044], [2.746, 1.808, 12.157], [9.595, 8.329, 7.92], [6.825, 8.054, 6.181], [2.514, 8.49, 11.669], [2.78, 1.459, 6.543], [4.45, 1.918, 10.139], [8.992, 4.563, 5.937], [6.219, 7.242, 12.455], [10.44, 6.802, 5.946], [5.544, 1.344, 12.495], [10.389, 5.257, 6.419], [1.016, 8.714, 10.942], [3.793, 6.082, 8.556], [10.216, 9.085, 11.906], [9.379, 3.532, 9.938], [6.966, 0.937, 11.747], [3.939, 5.173, 5.443], [8.042, 10.459, 7.933], [7.034, 8.044, 7.81], [0.086, 0.824, 7.87], [4.993, 6.322, 7.512], [9.786, 8.22, 6.305], [7.77, 4.099, 6.926], [8.294, 8.924, 10.098], [9.235, 4.966, 9.146], [5.042, 0.468, 9.677], [6.305, 4.276, 6.268], [5.329, 0.082, 6.549], [9.163, 3.19, 11.483], [7.97, 1.132, 6.822], [10.423, 5.112, 8.054], [0.704, 7.297, 10.275], [1.065, 4.047, 16.13], [9.514, 3.525, 20.931], [5.769, 7.042, 24.526], [2.444, 1.192, 19.976], [5.941, 3.044, 18.447], [1.028, 9.746, 16.771], [7.028, 5.502, 19.042], [5.67, 8.766, 19.33], [8.532, 1.791, 22.763], [1.812, 8.788, 24.152], [4.398, 0.039, 23.053], [6.827, 1.148, 19.424], [9.645, 3.541, 23.053], [3.228, 5.095, 20.207], [5.81, 5.286, 22.57], [1.57, 3.897, 20.553], [7.898, 10.31, 12.399], [1.646, 6.029, 18.981], [8.211, 7.037, 24.578], [2.959, 0.039, 24.576], [3.282, 5.289, 22.764], [10.471, 1.874, 18.627], [0.518, 7.041, 24.524], [1.675, 8.791, 19.869], [5.769, 3.538, 24.528], [0.561, 8.787, 22.567], [2.959, 3.538, 24.58], [1.811, 5.288, 24.152], [8.21, 0.038, 24.576], [7.064, 8.788, 24.153], [4.552, 10.429, 20.917], [1.812, 1.787, 24.152], [3.488, 8.471, 18.16], [0.56, 5.289, 22.566], [10.049, 0.209, 20.937], [6.598, 10.022, 20.504], [3.92, 6.947, 20.944], [3.282, 1.79, 22.764], [8.534, 8.788, 22.763], [8.531, 5.29, 22.762], [10.494, 5.114, 20.094], [8.213, 9.058, 20.055], [4.108, 4.925, 16.014], [9.806, 4.672, 18.327], [8.21, 3.54, 24.58], [5.81, 1.781, 22.57], [2.502, 5.022, 17.09], [0.559, 1.78, 22.568], [4.029, 2.026, 19.186], [7.273, 9.466, 17.202], [7.062, 1.787, 24.154], [10.232, 8.774, 20.406], [9.978, 3.101, 17.087], [3.655, 8.751, 20.138], [0.689, 1.932, 20.425], [5.79, 5.125, 17.548], [4.396, 3.54, 23.056], [5.434, 8.902, 17.212], [2.959, 7.038, 24.578], [5.81, 8.787, 22.57], [4.448, 3.551, 20.79], [9.648, 0.04, 23.051], [7.062, 5.289, 24.154], [3.282, 8.789, 22.763], [0.519, 3.541, 24.522], [4.397, 7.041, 23.053], [5.769, 0.04, 24.526], [0.518, 0.039, 24.524], [8.052, 2.147, 17.582], [1.525, 8.079, 17.783], [10.08, 8.262, 18.426], [9.648, 7.04, 23.051], [2.072, 4.147, 11.222], [7.804, 4.444, 15.237], [1.206, 0.535, 16.294], [3.268, 7.701, 14.215], [5.171, 4.976, 14.141], [7.887, 7.472, 18.442], [9.018, 3.903, 15.374], [0.2, 4.694, 14.004], [3.002, 3.404, 18.362], [0.213, 6.149, 12.334], [6.03, 7.039, 16.953], [0.108, 1.307, 16.085], [5.228, 7.791, 11.272], [4.144, 5.614, 18.557], [9.769, 6.87, 20.911], [6.982, 2.121, 18.39], [5.448, 7.331, 13.842], [3.632, 0.254, 16.472], [7.59, 5.401, 14.199], [9.187, 0.027, 17.588], [7.686, 5.173, 12.854], [4.342, 0.604, 17.622], [6.901, 4.084, 20.662], [6.692, 4.199, 15.928], [10.435, 6.433, 11.076], [4.108, 9.664, 15.76], [1.981, 6.876, 16.239]]}, "structure_after_r2SCAN": {"cell_angstrom": [10.5, 10.5, 30.0], "elements": "O O O O Si O O Si O O O Si O O Si O O Si O O O O O O O O O O Si O Si O Si O O Si O Si O O O O Si O Si O O Si O O Si Si Si O O Si O O O O O Si Si O Si Si O Si Si Si O O O O O O O O O O O Hf Hf O Hf Hf O O O O O O O O O O O O O Hf O Hf O Hf O O O Hf O O O O Hf O O O O O Hf O Hf O Hf Hf Hf Hf Hf Hf Hf Hf O O O Hf Hf O O Hf O O O Hf O Hf O B B Ca Ca Ca O Ca O O O O O O O B O B O Ca B O Ca O B O O", "tags": "101111010100111100110011010010011000100010010101010101110000000101001001112111112221212111222121222222121211122211112212112111112122122222221112111111111111111111111111111", "positions_angstrom": [[1.164, 1.965, 9.981], [8.316, 8.392, 5.599], [4.494, 3.675, 11.995], [1.945, 0.039, 15.623], [1.489, 2.63, 11.391], [8.654, 4.522, 12.26], [6.318, 6.711, 5.42], [4.241, 2.093, 11.768], [1.421, 1.264, 5.674], [4.0, 9.881, 10.336], [6.534, 1.057, 6.099], [5.37, 5.598, 6.112], [6.571, 5.752, 12.175], [4.138, 5.109, 9.817], [8.526, 9.046, 11.697], [0.02, 2.763, 12.135], [9.181, 1.003, 5.74], [1.27, 0.757, 8.971], [6.479, 0.417, 10.297], [7.786, 2.297, 11.601], [0.269, 9.429, 5.875], [5.67, 9.144, 5.907], [7.659, 7.946, 12.513], [3.477, 7.499, 9.329], [2.613, 5.385, 7.715], [3.468, 5.962, 12.374], [7.86, 4.992, 8.276], [8.038, 2.604, 7.457], [3.516, 4.822, 11.289], [3.978, 0.631, 5.875], [2.709, 4.539, 6.331], [9.33, 6.013, 10.348], [3.796, 8.333, 10.695], [3.137, 3.019, 6.628], [5.168, 0.045, 8.172], [8.206, 8.943, 8.499], [1.155, 9.878, 9.789], [0.126, 0.5, 6.258], [1.202, 4.577, 5.738], [2.591, 0.856, 8.044], [2.671, 1.804, 12.179], [9.595, 8.329, 7.92], [6.825, 8.054, 6.181], [2.42, 8.514, 11.651], [2.78, 1.459, 6.543], [4.363, 1.867, 10.149], [8.992, 4.563, 5.937], [6.136, 7.325, 12.582], [10.44, 6.802, 5.946], [5.469, 1.294, 12.496], [10.389, 5.257, 6.419], [0.95, 8.721, 10.881], [3.793, 6.082, 8.556], [10.166, 9.063, 11.858], [9.353, 3.513, 9.885], [6.905, 0.97, 11.749], [3.939, 5.173, 5.443], [8.042, 10.459, 7.933], [7.034, 8.044, 7.81], [0.086, 0.824, 7.87], [4.993, 6.322, 7.512], [9.786, 8.22, 6.305], [7.77, 4.099, 6.926], [8.242, 8.895, 10.102], [9.235, 4.966, 9.146], [4.99, 0.442, 9.682], [6.305, 4.276, 6.268], [5.329, 0.082, 6.549], [9.08, 3.206, 11.431], [7.97, 1.132, 6.822], [10.423, 5.112, 8.054], [0.709, 7.286, 10.229], [0.694, 2.916, 15.448], [9.036, 2.479, 20.078], [5.325, 6.001, 23.679], [1.919, 0.107, 19.212], [5.543, 1.925, 17.76], [0.702, 8.491, 15.576], [6.646, 4.42, 18.306], [5.224, 7.717, 18.379], [8.088, 0.75, 21.917], [1.368, 7.746, 23.306], [3.954, -1.002, 22.206], [6.538, -0.002, 18.579], [9.201, 2.5, 22.206], [2.762, 4.041, 19.478], [5.366, 4.244, 21.723], [1.082, 2.838, 19.718], [7.936, 10.408, 12.359], [1.199, 4.971, 18.165], [7.767, 5.996, 23.732], [2.515, -1.003, 23.73], [2.838, 4.248, 21.918], [9.99, 0.759, 17.791], [0.074, 5.999, 23.678], [1.247, 7.738, 18.945], [5.325, 2.497, 23.681], [0.117, 7.746, 21.72], [2.515, 2.497, 23.733], [1.367, 4.247, 23.305], [7.766, -1.003, 23.73], [6.62, 7.746, 23.307], [4.109, 9.395, 20.008], [1.368, 0.745, 23.306], [3.039, 7.344, 17.176], [0.116, 4.248, 21.719], [9.572, -0.853, 20.091], [6.157, 8.88, 19.622], [3.443, 5.947, 20.098], [2.838, 0.749, 21.917], [8.089, 7.747, 21.916], [8.087, 4.248, 21.916], [10.029, 4.063, 19.237], [7.771, 7.919, 19.209], [3.734, 3.778, 15.337], [9.354, 3.591, 17.475], [7.766, 2.499, 23.733], [5.366, 0.739, 21.724], [2.139, 3.862, 16.401], [0.115, 0.738, 21.722], [3.564, 0.902, 18.56], [6.828, 8.345, 16.296], [6.618, 0.746, 23.308], [9.805, 7.732, 19.542], [9.564, 1.984, 16.255], [3.245, 7.69, 19.163], [0.178, 0.883, 19.598], [5.352, 3.934, 16.911], [3.952, 2.499, 22.21], [5.015, 7.799, 16.118], [2.515, 5.997, 23.731], [5.366, 7.745, 21.723], [3.997, 2.502, 20.023], [9.204, -1.002, 22.204], [6.618, 4.247, 23.308], [2.838, 7.747, 21.916], [0.075, 2.499, 23.675], [3.953, 5.999, 22.207], [5.325, -1.002, 23.679], [0.074, -1.002, 23.678], [7.581, 1.09, 16.699], [1.054, 6.973, 16.93], [9.629, 7.295, 17.528], [9.204, 5.998, 22.204], [2.053, 4.11, 11.11], [7.546, 3.714, 14.743], [0.722, -0.598, 15.458], [2.279, 7.32, 13.716], [4.995, 4.932, 13.995], [7.407, 6.396, 17.573], [8.677, 3.024, 14.649], [-0.111, 4.504, 13.976], [2.606, 2.318, 17.672], [0.289, 6.213, 12.34], [5.508, 5.865, 16.18], [-0.422, 0.107, 15.277], [5.189, 7.9, 11.391], [3.726, 4.542, 17.861], [9.361, 5.829, 20.051], [6.584, 1.007, 17.594], [5.34, 7.313, 13.961], [3.123, -0.655, 15.849], [7.563, 5.081, 14.212], [8.644, -1.038, 16.758], [7.611, 5.159, 12.838], [3.898, -0.399, 16.967], [6.536, 2.99, 19.922], [6.356, 3.344, 15.198], [10.472, 6.435, 11.067], [3.538, 8.86, 14.997], [1.39, 5.682, 15.406]]}, "run_times": ["melt and quench of 2 cells with the learned potential PET-MAD, 64 runs (171 atoms): 2,069 to 6,524 s each on 4 vCPUs (AMD EPYC, Intel Xeon).", "r²SCAN relaxation, 128 runs (171 atoms): 123 to 849 s each on 16 vCPUs (AMD EPYC, Intel Xeon).", "HSE06 single point, 4 runs (171 atoms): 473 to 707 s each on 16 vCPUs (AMD EPYC)."]}